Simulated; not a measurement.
{"formula": "HoCoO3", "space_group": "Pnma", "property": "electric field gradients and quadrupole couplings", "method": {"name": "r²SCAN+U (U = 2.3 eV on Co)", "program": "our DFT code", "known_error": "In our tests on 74 crystals, none a known magnet or with a U, 83 quadrupole couplings lay typically 10% from the measured ones, but small ones can be far off, and in four salts with nearly degenerate d orbitals Fe's Mössbauer splittings were mostly 1.6 to 3 times too large."}, "notes": ["The gradients are for atoms at rest. Vzz is the tensor's principal value of largest size. A coupling is the size of eQVzz/h, for the isotope's tabulated quadrupole moment Q (Stone, IAEA, INDC(NDS)-0833, 2021). A site's number counts its element's sites in the structure's order.", "Any hyperfine field from the 4f moments of Ho is left out.", "The remaining notes are on the crystal's structure and ground state.", "Ho is calculated as trivalent, with its 4f electrons held in the core, so their moment and levels are left out. Its PAW file is pslibrary's, regenerated with an added f projector that was set by agreement with VASP.", "In a compound of low-spin Fe, Co or Ni without moments, the gap in r²SCAN+U can be too wide as well as too narrow."], "caution": "Some of these results are doubtful; see the notes after them.", "structure": {"cell": {"a": 5.403, "b": 7.334, "c": 5.105}, "sites": [["Ho", "4c", 0.0714, 0.25, 0.4805], ["Co", "4a", 0, 0, 0], ["O", "4c", 0.4725, 0.25, 0.6], ["O", "8d", 0.1991, 0.5503, 0.6935]], "relaxed_in": "r²SCAN+U (U = 2.3 eV on Co)", "starting_structure": "a measured one from the Crystallography Open Database"}, "values": {"sites": {"Ho": {"Vzz_1e21_V_per_m2": null}, "Co": {"Vzz_1e21_V_per_m2": -1.63, "asymmetry": 0.95, "Vzz_axis": "at 12° to its shortest bond (to O)", "isotope": "59Co", "quadrupole_coupling_size_MHz": 16.5, "highest_NQR_line_MHz": 3.2}, "O1": {"Vzz_1e21_V_per_m2": 9.78, "asymmetry": 0.37, "isotope": "17O", "quadrupole_coupling_size_MHz": 6.06, "highest_NQR_line_MHz": 1.77}, "O2": {"Vzz_1e21_V_per_m2": 10.0, "asymmetry": 0.08, "isotope": "17O", "quadrupole_coupling_size_MHz": 6.19, "highest_NQR_line_MHz": 1.85}}}, "ground_state": {"method": "r²SCAN+U", "program": "our DFT code", "energy_above_hull_meV_per_atom": 0, "magnetic_order_without_4f_moments": "none"}, "notes_on_the_results": {"notes": ["In 10²¹ V/m², Vzz comes out as −14.0 (asymmetry 0.01) at Ho. That isn't given as a value, since the 4f electrons are frozen as a round shell, which leaves out their own gradient.", "By Löwdin's projections, Co's d orbitals hold 7.26 electrons, and dxy + dx²−y² − (dxz + dyz)/2 − dz² is −0.02, with z along the axis of Vzz. These counts move charge from anions to cations, so they compare only between sites with like neighbours, and to about 0.03 electron. A positive imbalance makes Vzz more positive, but uneven p orbitals, which aren't counted, often outweigh it.", "Where the asymmetry is near 1, Vzz's sign and axis say little.", "The remaining notes are on the crystal's structure and ground state.", "Learned potentials relaxed some other structures of this formula and put them higher, and DFT didn't calculate them, so one may still be lower."]}, "run_times": {"this_property": ["Our DFT code, r²SCAN+U single point with electric field gradients (20 atoms, 200 k-points): 26 s on 4 vCPUs (AMD EPYC).", "Our DFT code, r²SCAN+U single point (20 atoms, 200 k-points): 39 s on 4 vCPUs (AMD EPYC).", "Together these used 4.3 vCPU-minutes."]}}